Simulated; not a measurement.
{"formula": "Sr3ZnPtO6", "space_group": "R-3c", "property": "point defect", "of": {"defect": "Zn on Pt's site"}, "method": {"name": "HSE06 supercell at one k-point, with the atoms held where r²SCAN left them after a search in PBEsol, and corrected for its size", "program": "VASP 6.6.1, with our DFT code for the band gap and the permittivities, and pydefect 0.10.1 for the correction", "known_error": "This sort of defect wasn't checked systematically, but donors' levels deeper than 0.1 eV were 0.3 eV from measured ones on average, and anion vacancies' 0.5 eV; it binds localised holes less deeply than our study in r²SCAN, by up to 2 eV in the widest gaps."}, "notes": ["Charges from 0 to −2 were calculated, in a supercell of 66 atoms whose images lie 9.6 Å apart. There, at one mean-value k-point, away from Γ, VASP relaxed nine defect structures with PBEsol, and then, with r²SCAN, the best at each charge that the defect held. A relaxation stops, often at its first step in the second functional, once it is predicted to gain under 4 meV more in the first or 8 meV in the second, and that gain is counted. One that runs out of steps may have up to 50 meV left. The size correction (after Kumagai and Oba) uses a static permittivity of 12.9 to 13.5 by axis.", "This Zn has no valence electron left to give once the defect's charge is −2, so at 0 the further holes are on the host's atoms. Only the nearest neighbours are listed, so longer bonds may be left out.", "In such a compound of Pt, HSE06's gap may be too wide as well as too narrow, and the levels' depths err with it.", "The remaining notes are on the crystal's structure and ground state.", "In our tests on compounds of Rh, Ir, Pd, Pt or Au with oxygen or a halogen, the gap in r²SCAN was typically 30 to 50% narrower than HSE06's, which may itself be too wide."], "caution": "Some of these results are doubtful; see the notes after them.", "structure": {"cell": {"a": 9.602, "c": 11.245}, "sites": [["Sr", "18e", 0.3644, 0, 0.25], ["Zn", "6a", 0, 0, 0.25], ["Pt", "6b", 0, 0, 0], ["O", "36f", 0.0202, 0.1727, 0.3861]], "relaxed_in": "r²SCAN", "starting_structure": "a measured one from the Crystallography Open Database"}, "values": {"host_band_gap_eV": 4.39, "stable_charges": [0, -1, -2], "further_charges_may_be_stable": true, "transition_levels": [{"charges": "0/-1", "above_valence_band_eV": null, "below_conduction_band_eV": null}, {"charges": "-1/-2", "above_valence_band_eV": 0.87, "below_conduction_band_eV": 3.53}]}, "ground_state": {"method": "r²SCAN", "program": "our DFT code", "energy_above_hull_meV_per_atom": 0, "magnetic_order": "none"}, "notes_on_the_results": {"notes": ["VASP then ran HSE06 on three of the defect's structures and on the perfect cell, with the atoms held. Those are the states that were stable in r²SCAN or might become so, and the hybrid hasn't tested any other charge. The valence-band top is the perfect cell's highest level, moved by r²SCAN's step from its k-point to the true top, and the gap of 4.4 eV is HSE06's by our DFT code. These values leave out spin–orbit coupling, which narrows the ground state's gap by 0.07 eV.", "A carrier that is widely spread in r²SCAN isn't shown to be localised in the hybrid. In so small a cell its exchange with itself and the size correction then make its level too deep, so that isn't settled. In our tests such acceptors came out 0.15 to 0.35 eV deeper than measured.", "As the Fermi level rises through the gap, the defect's charge goes from 0 to −1, then −2. (0/−1) isn't settled, and came out 0.42 eV above the valence-band top and 3.97 eV below the conduction-band bottom. (−1/−2) lies 0.87 eV above the valence-band top and 3.53 eV below the conduction-band bottom. No positive state was found to be stable in the gap.", "Counting from the valence-band top, the study from r²SCAN's energies, in the same gap, has (0/−1) not settled; (−1/−2) at 1.32 eV. That study's energy at a charge of −1 isn't plain r²SCAN's, whose self-interaction tends to spread a carrier. The trapped hole's energy is taken from its orbital, as calculated in the same structure without that carrier.", "At a charge of −2, it has 6 O at 2.11 Å, where Pt had 6 O at 2.03 Å. At a charge of −1, with one unpaired electron and 92% of the atoms' spin on four O and one Zn, it has 6 O at 1.99 to 2.15 Å, where Pt had 6 O at 2.03 Å. At a charge of 0, it has 6 O at 1.99 to 2.20 Å, where Pt had 6 O at 2.03 Å, and 2 O atoms have moved 0.7 to 0.8 Å off their sites, and two O have formed a bond of 1.57 Å.", "At a charge of 0, HSE06 leaves a force of 0.8 eV/Å, net of any in the perfect cell, on an atom, so that state might gain up to some tenths of an eV by relaxing. With self-interaction taken out, the study in r²SCAN traps a hole 1.32 eV from the valence-band top, at a charge of −1. Methods can differ by half an eV or more on such a carrier, even on one structure.", "No run was made at a positive charge, since the search stops where PBEsol shows no level of the defect's own for more holes, so such a state isn't ruled out."]}, "run_times": {"this_property": ["Our DFT code, r²SCAN single point (22 atoms, 32 k-points): 11 s on 4 vCPUs (Intel Xeon).", "Our DFT code, HSE06 single point with band energies (22 atoms, 3×3×3 k-mesh, bands at 2 k-points): 35 s on 16 vCPUs (AMD EPYC).", "Our DFT code, r²SCAN single point with band energies (22 atoms, 80 k-points, bands at 4 k-points): 19 s on 4 vCPUs (Intel Xeon).", "Our DFT code, r²SCAN DFPT Γ-point phonons, permittivity and Born charges with their ground state (22 atoms, 32 k-points, further k-points of its own for the field's response): 57 s on 16 vCPUs (Intel Xeon).", "pydefect, finite-size charge corrections, 14 runs: 2 to 3 s each on 4 vCPUs (AMD EPYC), summing to 32 s.", "Its runs, timed or not, include those on the perfect crystal, and the semilocal search for the defect's structures."]}}